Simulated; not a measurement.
{"formula": "Ag4Ni3Sb2O10", "space_group": "C2/m", "property": "lattice thermal conductivity", "of": {"temperature_K": 600}, "method": {"name": "the phonons' Boltzmann equation with three-phonon, four-phonon and isotope scattering but none by spins, and wave-like tunnelling between branches, on forces from r²SCAN+U", "program": "The DFT code, phono3py 4.13 and FourPhonon 1.3, with our own scripts for the force constants", "known_error": "In our test of r²SCAN near 300 K on 44 crystals that are bonded in three dimensions, it lay typically 13% above single crystals' measured values and 50% above polycrystals', and one in ten was off by a factor of 2. None of those was a metal or a magnet, or held hydrogen."}, "notes": ["The crystal is taken as perfectly ordered, and any mixing of its elements on one kind of site, as in a solid solution, would usually lower the conductivity, and greatly if their masses differ widely.", "The conductivity is a mean over directions, for the perfect lattice as it is at 0 K, whether or not that survives to this temperature.", "The force constants were fitted to the forces in 38 randomly displaced supercells, with Born charges found by perturbation theory with PBEsol+U, on the crystal as relaxed in that, with a U of 6.2 eV on Ni.", "The strongest bonds set the cubic forces' share, which says little of a loosely held atom.", "The carriers' medians are weighted by the heat that each mode carries, and that of the free path needn't be the product of the other two. These medians follow whichever modes still carry the heat, so more scattering can raise them.", "Branches are counted from the lowest at each wavevector.", "The phonons' mesh has 378 wavevectors, and a listed mode's share of the heat is that of all its equivalent wavevectors together. The modes nearest Γ also stand for the longer waves that the mesh misses, so their shares, and those of the lowest frequencies, depend on the mesh. The four-phonon rates are sampled at random, so the lifetime and share of a mode that is scattered mostly that way can be far off.", "Tunnelling between branches is in the conductivity, and is left out of the shares of the heat and of the medians.", "An element's sites are numbered in the order in which the structure lists them.", "The heat capacity and the diffusivity too are the vibrations' alone.", "Wavevectors q are in the reciprocal axes of the conventional cell.", "The values leave out spin–orbit coupling.", "The remaining notes are on the crystal's structure and ground state.", "In our tests on oxides of divalent Mn or Ni, the gap in r²SCAN with a U was mostly too narrow, by up to 1.8 eV.", "r²SCAN+U can choose the wrong magnetic order, or give one to a crystal that really has none."], "caution": "Some of these results are doubtful; see the notes after them.", "structure": {"cell": {"a": 5.312, "b": 15.271, "c": 6.505, "beta": 105.9}, "sites": [["Ag", "4g", 0, 0.1002, 0], ["Ag", "4g", 0, 0.3019, 0], ["Ni", "2c", 0, 0, 0.5], ["Ni", "4h", 0, 0.1999, 0.5], ["Sb", "4h", 0, 0.3992, 0.5], ["O", "4i", 0.3996, 0, 0.6651], ["O", "8j", 0.1065, 0.3039, 0.334], ["O", "8j", 0.1238, 0.1, 0.3352]], "relaxed_in": "r²SCAN+U (U = 2.4 eV on Ni)", "starting_structure": "a guess, made by putting other elements into another crystal's structure, and relaxing or resizing it with learned potentials"}, "values": {"conductivity_W_per_m_K": 6.1, "conductivity_by_axis_W_per_m_K": {"a": 4.9, "b": 4.6, "c": 8.5}, "principal_conductivities_W_per_m_K": [4.6, 4.8, 9.0], "isotopically_pure_conductivity_W_per_m_K": 6.2, "conductivity_in_100_nm_grains_W_per_m_K": 4.2, "conductivity_by_axis_within_one_100_nm_grain_W_per_m_K": {"a": 3.9, "b": 3.4, "c": 5.1}, "frequency_below_which_heat_is_carried_in_100_nm_grains_cm-1": {"50%": 95, "90%": 227}, "percent_of_heat_by_the_lowest_three_branches_in_100_nm_grains": 44, "lattice_thermal_diffusivity_mm2_per_s": 2.1, "isochoric_heat_capacity_MJ_per_m3_K": 2.9, "heat_carriers": {"median_free_path_nm": 45, "median_speed_km_per_s": 3.4, "median_lifetime_ps": 15, "percent_of_heat_capacity_that_carries_half_the_heat": 0.67}, "frequency_below_which_heat_is_carried_cm-1": {"50%": 48, "90%": 198}, "percent_of_heat_by_frequency_cm-1": {"0 to 25": 16, "25 to 50": 36, "50 to 75": 11, "75 to 100": 4, "100 to 125": 11, "125 to 150": 6, "150 to 175": 2, "175 to 200": 3, "200 to 225": 3, "225 to 250": 2, "over 250": 5}, "percent_of_heat_by_branch": {"1": 35, "2": 15, "3": 11, "4": 1, "5": 0, "6": 0, "7 to 57": 37}, "modes_that_carry_the_most_heat": [{"branch": 1, "at": "q = (1/9, 0, 0)", "equivalent_wavevectors": 2, "frequency_cm-1": 15, "speed_km_per_s": 5.3, "lifetime_ps": 84, "percent_of_heat": 6.4}, {"branch": 1, "at": "q = (1/9, 1/3, 0)", "equivalent_wavevectors": 4, "frequency_cm-1": 18, "speed_km_per_s": 4.8, "lifetime_ps": 50, "percent_of_heat": 5.5}, {"branch": 3, "at": "q = (0, 1/3, 1/7)", "equivalent_wavevectors": 4, "frequency_cm-1": 53, "speed_km_per_s": 5.8, "lifetime_ps": 15, "percent_of_heat": 2.4}, {"branch": 2, "at": "q = (0, 1/3, 1/7)", "equivalent_wavevectors": 4, "frequency_cm-1": 37, "speed_km_per_s": 3.4, "lifetime_ps": 42, "percent_of_heat": 2.4}, {"branch": 3, "at": "q = (0, 0, 1/7)", "equivalent_wavevectors": 2, "frequency_cm-1": 51, "speed_km_per_s": 6.5, "lifetime_ps": 16, "percent_of_heat": 2.0}, {"branch": 3, "at": "q = (0, 1/3, 0)", "equivalent_wavevectors": 2, "frequency_cm-1": 38, "speed_km_per_s": 4.1, "lifetime_ps": 40, "percent_of_heat": 1.9}, {"branch": 1, "at": "q = (2/9, 1/3, −1/7)", "equivalent_wavevectors": 4, "frequency_cm-1": 31, "speed_km_per_s": 4.2, "lifetime_ps": 25, "percent_of_heat": 1.7}, {"branch": 1, "at": "q = (2/9, 1/3, 0)", "equivalent_wavevectors": 4, "frequency_cm-1": 34, "speed_km_per_s": 4.3, "lifetime_ps": 23, "percent_of_heat": 1.6}], "heat_capacity_weighted_anharmonic_linewidth_percent_of_frequency": 3.7, "that_linewidth_without_four_phonon_scattering_percent": 1.8, "cubic_forces_at_classical_thermal_displacements_percent_of_harmonic": 22, "four_phonon_percent_of_heat_carrying_phonons_scattering": 19, "tunnelling_percent_of_conductivity": 8}, "ground_state": {"method": "r²SCAN+U", "program": "dft", "energy_above_hull_meV_per_atom": 0, "magnetic_order": "antiferromagnetic"}, "notes_on_the_results": {"notes": ["The direction of the lowest principal value lies along b.", "The forces are those of the antiferromagnetic state that was calculated, at 0 K. Its spins then have less symmetry than the crystal, so the fit averages the force constants over their domains, and misses the harmonic forces by 0.6%. Heat that the spins carry is left out, and so is their scattering of phonons. That scattering would lower the lattice's part, above all where the spins are disordered. In our test at 300 K, MnF₂, MnO and MnTe, and NiO and Fe₂O₃ with a U, came out at 0.7 to 1.4 times their measured conductivities, but Cr₂O₃ at 3.4 times.", "The conductivity would be 47% higher without four-phonon scattering, and unchanged in the relaxation-time approximation. The rise without four-phonon scattering is more than those collisions' share suggests, partly since it rests on modes with little other scattering, which are sampled coarsely.", "Our own correction for the longest sound waves, which phono3py's mesh samples poorly, gives 12% of the conductivity.", "The grains' walls are taken to scatter every phonon. The conductivity in grains includes 0.50 W/(m K) of tunnelling, which was calculated again with the walls' scattering added to the modes' widths. The values by axis within one grain include tunnelling.", "Tunnelling isn't calculated again for the mean values without four-phonon scattering and with one isotope of each element, but is held at 0.49 W/(m K).", "By the fitted force constants, the lowest optical mode at Γ is 64 cm⁻¹, moving the atoms mostly along a, with 97% of its kinetic energy on Ag (74% on Ag1 and 23% on Ag2); and the lowest mode of the waves that double the cell, at q = (0, 0, 1/2), is 23 cm⁻¹, moving the atoms mostly along b, with 42% of its kinetic energy on Sb, 31% on Ni (21% on Ni2 and 10% on Ni1) and 27% on O (11% on O3 and 11% on O2). Under 40 cm⁻¹ the fit can be off by tens of cm⁻¹, and can hide a weak instability. A mode can be low because its atoms are heavy, so these shares needn't show which atom is held most loosely.", "A separate calculation of its harmonic spectrum, by frozen waves, found no imaginary mode at its own wavevectors."]}, "run_times": {"this_property": ["Drawing of randomly displaced supercells: 5 s on 4 vCPUs (AMD EPYC).", "r²SCAN+U single point, 42 runs (spin-polarised): from 1.8 min (190 atoms, 2 k-points) to 13 min (190 atoms, 9 k-points) on 16 vCPUs (Intel Xeon), summing to 3.0 h.", "PBEsol+U single point, 3 runs (38 atoms, spin-polarised): from 14 s (24 k-points) to 1.9 min (96 k-points) on 16 vCPUs (Intel Xeon), summing to 3.1 min.", "PBEsol+U relaxation (38 atoms, 45 k-points, spin-polarised, 5 steps): 69 s on 16 vCPUs (Intel Xeon).", "PBEsol+U single point with band energies, 2 runs (38 atoms, 96 k-points, spin-polarised): 64 s (bands at 7 k-points) and 2.1 min (bands at 154 k-points) on 16 vCPUs (Intel Xeon).", "PBEsol+U DFPT permittivity and Born charges with their ground state (38 atoms, 96 k-points, further k-points of its own for the field's response, spin-polarised): 24 min on 16 vCPUs (Intel Xeon).", "phono3py and FourPhonon, phonon Boltzmann transport with three-phonon scattering and randomly sampled four-phonon processes, after a fit of force constants to given forces (19 atoms, 378 three-phonon q-points): 7.5 min on 16 vCPUs (AMD EPYC).", "Together these used 58 vCPU-hours."]}}